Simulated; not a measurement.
{"material": "amorphous SiO₂/largely crystalline HfO₂ with an oxide layer of 75% Gd and 25% Sr", "family": "dipole layers between amorphous silica and largely crystalline hafnia", "design": {"dopant": "Sr", "codopant": "Gd", "share": 75}, "added_cations_1e14_per_cm2": {"Gd": 5.44, "Sr": 1.81}, "method": "Learned potentials made this structure. NEP89 quenched the two films, and PET-MAD relaxed them, and then, with every mass set to 25 u, melted the middle of the stack at 5000 K, held it at 3200 K for 4.5 ps, cooled it to 1400 K in 9 ps and then to 100 K, and relaxed it. r²SCAN in VASP at 420 eV (PAW, Γ point, dipole correction) then relaxed it for up to 12 steps, towards 0.12 eV/Å. Atoms tagged 0 stayed where the potentials put them, and those tagged 2 moved as one body. A threshold shift is the vacuum step of a blank, which is the same stack with a layer of HfO₂, less this stack's. The learned potential is poor for open 4f shells, so it melted Y in place of Gd, and only the DFT relaxation tells the two apart. There Gd is trivalent, with its 4f electrons held in the core, so their levels are left out of the gap. Our DFT code has no PAW file of Eu, Gd or Yb with 4f in the core, so VASP calculated these cells. The undoped ones are our DFT code's.", "check_against_measurements": "This method missed its check: for six elements, differences between mean shifts were 0.32 V off, where 0.25 was allowed and predicting no change gives 0.44. That supports a large change's direction, and not its size. The other quantities are unchecked. Measured with Gd alone, in other stacks: about −0.35 V from a cap of unknown dose, though +0.11 V without the gate's silicon overlayer (Caraveo-Frescas et al., Applied Physics Letters, 2012). Measured with Sr alone, in other stacks: the most negative of five caps of unknown dose (Kirsch et al., Applied Physics Letters, 2008), whose shifts were 0.25 to 0.6 V in size (Sivasubramani et al., VLSI Symposium 2007).", "limits": "There is no silicon channel, gate metal or fixed charge, and the layer was put at the interface by hand. The potentials have no explicit long-range electrostatics. PET-MAD's energies favour large dipoles more than r²SCAN's do, so it probably exaggerates differences between layers. The slab's free faces can set its gap. The melt's height is fixed by an assumed volume for each oxide, which the added thickness mostly repeats.", "note": "This is one small glass. Its step scatters from glass to glass by 0.6 to 1.2 V, depending on the layer, so only the mean of many is a prediction. A state's shares are of its weight inside VASP's PAW spheres, and another division would give other shares.", "zero_of_the_shifts": "The blank only adds HfO₂ to HfO₂, which should shift nothing, yet its vacuum step lies 0.26 ± 0.05 V from that of the stack with no layer, for an unknown cause. So the zero of these shifts is unsure by about that much, and those from the blank were mostly more negative than the measured ones.", "threshold_shift_of_all_cells_V": {"mean": -0.618, "standard_error": 0.074, "cells": 128, "mean_from_the_stack_with_no_layer": -0.353}, "r2SCAN": {"vacuum_step_hafnia_less_silica_eV": -1.324, "slab_gap_eV": 3.923, "highest_filled_state_shares": {"Si": 0.0, "O": 0.91, "Hf": 0.0, "Gd": 0.09, "Sr": 0.0}, "lowest_empty_state_shares": {"Si": 0.0, "O": 0.13, "Hf": 0.87, "Gd": 0.0, "Sr": 0.0}, "threshold_shift_V": -0.697, "largest_force_left_eV_per_angstrom": 0.279, "dopants": {"Gd": {"effective_coordination_number": 5.02, "oxygen_bond_angstrom": 2.249, "share_of_its_oxygens_on_Si": 0.68, "share_of_its_oxygens_on_Hf": 0.32}, "Sr": {"effective_coordination_number": 5.81, "oxygen_bond_angstrom": 2.576, "share_of_its_oxygens_on_Si": 0.08, "share_of_its_oxygens_on_Hf": 0.83}}, "Si_O_Si_bridges": 41, "oxygens_on_one_Si": 14, "O_O_bonds": 0}, "structure_from_the_learned_potentials": {"cell_angstrom": [10.5, 10.5, 29.0], "elements": "Si O O Si O O Si O O O O O O O O O O O Si Si O Si O O O O Si Si O O Si O O Si Si O Si O Si Si O O O O Si Si O O O O O O O Si Si O O O Si Si Si O O Si O O O Si O O O Si O Hf Hf O Hf O O O Hf O O Hf O O O O O O Hf Hf Hf O O O O Hf O Hf Hf O O Hf Hf O O Hf O Hf Hf O Hf O Hf O Hf O O O O O Hf O O Hf O O O Hf O O O O O O O O O O O Hf O Hf Gd Gd Gd O Sr Gd O Gd O O O O O O Sr O Gd O O", "tags": "1101100101110010011011110110010001000101000001111001001000110110100010101112221221122122211212112222111212211222211211112211221211212112212211121111111111111111111", "positions_angstrom": [[1.356, 9.06, 12.093], [3.314, 6.578, 9.825], [6.627, 9.704, 5.329], [10.48, 1.945, 16.348], [2.51, 6.642, 18.76], [6.718, 4.893, 7.523], [4.509, 2.993, 8.236], [5.888, 2.917, 9.082], [7.6, 8.615, 7.621], [1.947, 2.82, 10.603], [3.83, 5.831, 12.414], [6.638, 9.988, 9.784], [5.556, 5.339, 5.186], [1.045, 4.351, 5.847], [4.067, 9.962, 9.888], [8.348, 3.036, 8.186], [1.243, 9.675, 5.46], [7.398, 4.788, 10.085], [0.045, 5.948, 10.629], [0.204, 8.68, 6.236], [2.659, 8.048, 12.008], [5.431, 10.084, 10.876], [1.028, 9.47, 10.519], [0.25, 7.16, 9.609], [4.457, 6.346, 7.305], [6.746, 6.99, 14.822], [2.812, 6.536, 11.38], [7.862, 9.688, 6.406], [9.864, 2.401, 6.149], [10.42, 4.595, 9.849], [4.021, 10.445, 8.346], [7.293, 3.114, 5.738], [2.915, 6.08, 5.213], [0.584, 3.11, 9.817], [3.371, 5.82, 8.368], [4.822, 3.277, 6.657], [7.117, 3.914, 8.767], [9.064, 9.207, 9.772], [1.555, 5.878, 6.102], [7.541, 6.18, 10.88], [3.652, 4.265, 8.786], [3.831, 10.454, 5.225], [1.917, 5.953, 7.683], [3.85, 1.557, 8.435], [6.113, 4.17, 6.184], [9.342, 2.393, 12.156], [7.203, 7.35, 9.821], [10.254, 3.57, 12.898], [5.198, 1.004, 11.621], [1.891, 1.73, 6.078], [5.171, 9.845, 7.364], [9.934, 2.23, 10.604], [8.015, 0.734, 6.895], [0.844, 2.901, 6.583], [10.391, 4.249, 14.384], [9.223, 9.119, 5.728], [2.683, 10.059, 7.51], [0.941, 3.118, 8.196], [0.061, 8.742, 9.421], [7.592, 8.802, 9.24], [2.395, 0.167, 6.023], [1.337, 5.886, 11.596], [6.844, 6.434, 12.291], [8.362, 2.306, 6.715], [1.186, 1.148, 15.676], [4.749, 7.971, 5.307], [0.517, 7.113, 5.845], [4.431, 6.442, 5.691], [9.138, 6.28, 11.404], [0.293, 8.938, 7.844], [5.511, 8.914, 11.925], [5.069, 9.499, 5.765], [0.172, 2.62, 17.839], [4.08, 2.147, 19.466], [8.916, 3.938, 18.367], [3.756, 9.105, 21.995], [4.873, 7.356, 22.283], [6.238, 0.353, 23.756], [7.862, 5.435, 19.282], [3.754, 5.61, 21.995], [4.871, 0.355, 22.281], [10.19, 3.85, 20.116], [5.173, 8.537, 17.773], [7.537, 9.099, 23.384], [3.756, 2.107, 21.993], [10.429, 7.156, 20.117], [9.006, 5.602, 21.995], [6.282, 2.099, 21.797], [8.681, 0.349, 23.806], [9.439, 5.536, 14.543], [9.043, 7.271, 18.516], [2.288, 9.103, 23.388], [1.15, 5.502, 19.62], [3.432, 3.857, 23.807], [2.356, 3.641, 19.609], [6.397, 1.22, 15.242], [8.681, 3.848, 23.805], [4.87, 3.858, 22.281], [8.686, 7.351, 23.812], [7.533, 2.098, 23.382], [5.982, 9.184, 19.486], [9.985, 8.908, 17.865], [4.99, 0.371, 20.084], [2.285, 2.106, 23.383], [6.238, 5.465, 16.043], [0.989, 3.856, 23.757], [9.007, 9.099, 21.995], [8.903, 0.007, 18.472], [7.955, 8.86, 19.469], [10.125, 7.351, 22.287], [10.121, 3.85, 22.282], [1.036, 9.094, 21.804], [7.536, 5.6, 23.384], [5.183, 5.65, 17.79], [6.744, 1.902, 17.003], [3.437, 7.358, 23.814], [0.938, 2.167, 19.69], [7.558, 7.193, 17.165], [7.788, 2.777, 12.251], [6.961, 10.365, 17.662], [6.284, 9.097, 21.8], [6.244, 7.351, 23.757], [3.687, 7.304, 17.197], [5.043, 3.843, 20.14], [6.239, 3.854, 23.755], [2.285, 5.606, 23.387], [10.228, 0.463, 19.974], [1.032, 2.099, 21.799], [2.452, 1.0, 19.149], [6.822, 8.82, 16.004], [6.283, 5.601, 21.799], [5.14, 9.073, 15.038], [1.034, 5.6, 21.801], [8.14, 2.051, 18.647], [9.296, 0.811, 16.553], [3.431, 0.357, 23.806], [9.005, 2.098, 21.991], [5.223, 7.384, 20.149], [0.994, 7.35, 23.762], [0.99, 0.355, 23.757], [4.875, 2.052, 17.676], [5.917, 5.556, 19.631], [5.64, 4.112, 14.759], [10.121, 0.35, 22.282], [5.084, 7.52, 13.408], [6.069, 2.286, 13.37], [3.437, 4.514, 14.157], [0.085, 8.48, 12.934], [1.574, 9.076, 19.262], [8.678, 7.18, 13.555], [3.784, 2.501, 13.418], [10.267, 10.247, 14.393], [1.866, 10.358, 12.921], [1.428, 4.532, 14.734], [9.588, 1.025, 12.983], [4.188, 6.301, 15.481], [10.237, 5.548, 18.078], [7.392, 3.923, 16.969], [3.524, 0.262, 15.845], [8.414, 9.056, 14.831], [2.976, 1.426, 11.777], [2.554, 8.813, 16.891], [9.816, 3.147, 15.5]]}, "structure_after_r2SCAN": {"cell_angstrom": [10.5, 10.5, 29.0], "elements": "Si O O Si O O Si O O O O O O O O O O O Si Si O Si O O O O Si Si O O Si O O Si Si O Si O Si Si O O O O Si Si O O O O O O O Si Si O O O Si Si Si O O Si O O O Si O O O Si O Hf Hf O Hf O O O Hf O O Hf O O O O O O Hf Hf Hf O O O O Hf O Hf Hf O O Hf Hf O O Hf O Hf Hf O Hf O Hf O Hf O O O O O Hf O O Hf O O O Hf O O O O O O O O O O O Hf O Hf Gd Gd Gd O Sr Gd O Gd O O O O O O Sr O Gd O O", "tags": "1101100101110010011011110110010001000101000001111001001000110110100010101112221221122122211212112222111212211222211211112211221211212112212211121111111111111111111", "positions_angstrom": [[1.516, 8.932, 12.035], [3.336, 6.59, 9.798], [6.627, 9.704, 5.329], [10.726, 1.896, 16.13], [2.772, 6.592, 18.454], [6.718, 4.893, 7.523], [4.509, 2.993, 8.236], [5.884, 2.924, 9.083], [7.6, 8.615, 7.621], [2.066, 2.963, 10.609], [3.857, 5.632, 12.306], [6.708, 10.036, 9.721], [5.556, 5.339, 5.186], [1.045, 4.351, 5.847], [4.111, 9.946, 9.88], [8.348, 3.036, 8.186], [1.243, 9.675, 5.46], [7.403, 4.789, 10.065], [0.033, 5.897, 10.556], [0.204, 8.68, 6.236], [2.83, 7.929, 12.011], [5.512, 10.118, 10.814], [1.142, 9.28, 10.465], [0.2, 7.049, 9.468], [4.457, 6.346, 7.305], [6.838, 6.988, 14.695], [2.853, 6.422, 11.337], [7.862, 9.688, 6.406], [9.864, 2.401, 6.149], [10.363, 4.488, 9.897], [4.021, 10.445, 8.346], [7.293, 3.114, 5.738], [2.915, 6.08, 5.213], [0.673, 3.078, 9.813], [3.371, 5.82, 8.368], [4.822, 3.277, 6.657], [7.117, 3.914, 8.767], [9.105, 9.138, 9.804], [1.555, 5.878, 6.102], [7.546, 6.179, 10.831], [3.652, 4.265, 8.786], [3.831, 10.454, 5.225], [1.917, 5.953, 7.683], [3.85, 1.557, 8.435], [6.113, 4.17, 6.184], [9.465, 2.252, 12.064], [7.178, 7.368, 9.812], [10.338, 3.447, 12.826], [5.274, 1.072, 11.476], [1.891, 1.73, 6.078], [5.171, 9.845, 7.364], [10.139, 2.046, 10.557], [8.015, 0.734, 6.895], [0.844, 2.901, 6.583], [10.432, 4.172, 14.286], [9.223, 9.119, 5.728], [2.683, 10.059, 7.51], [0.941, 3.118, 8.196], [0.084, 8.649, 9.398], [7.626, 8.803, 9.23], [2.395, 0.167, 6.023], [1.331, 5.894, 11.514], [6.862, 6.37, 12.251], [8.362, 2.306, 6.715], [1.435, 1.199, 15.388], [4.749, 7.971, 5.307], [0.517, 7.113, 5.845], [4.431, 6.442, 5.691], [9.144, 6.289, 11.322], [0.293, 8.938, 7.844], [5.65, 8.995, 11.901], [5.069, 9.499, 5.765], [0.518, 2.588, 17.572], [4.352, 2.066, 19.213], [9.232, 3.873, 18.007], [4.111, 9.016, 21.653], [5.228, 7.267, 21.942], [6.593, 0.264, 23.414], [8.199, 5.349, 18.98], [4.109, 5.521, 21.654], [5.226, 0.266, 21.939], [10.508, 3.781, 19.79], [5.471, 8.458, 17.526], [7.892, 9.01, 23.043], [4.111, 2.018, 21.652], [10.737, 7.062, 19.801], [9.361, 5.513, 21.654], [6.637, 2.01, 21.456], [9.036, 0.26, 23.464], [9.41, 5.405, 14.431], [9.344, 7.172, 18.205], [2.643, 9.014, 23.046], [1.438, 5.419, 19.296], [3.787, 3.768, 23.466], [2.662, 3.563, 19.308], [6.662, 1.121, 15.09], [9.036, 3.759, 23.463], [5.225, 3.769, 21.94], [9.04, 7.262, 23.47], [7.888, 2.009, 23.04], [6.309, 9.102, 19.22], [10.273, 8.813, 17.567], [5.307, 0.289, 19.783], [2.64, 2.016, 23.042], [6.46, 5.387, 15.833], [1.344, 3.767, 23.416], [9.362, 9.01, 21.653], [9.201, -0.112, 18.218], [8.271, 8.744, 19.179], [10.48, 7.262, 21.945], [10.476, 3.761, 21.94], [1.391, 9.005, 21.462], [7.891, 5.511, 23.043], [5.434, 5.628, 17.541], [6.985, 1.835, 16.828], [3.792, 7.269, 23.472], [1.249, 2.096, 19.384], [7.821, 7.119, 16.938], [7.928, 2.682, 12.04], [7.232, 10.31, 17.479], [6.639, 9.008, 21.458], [6.599, 7.262, 23.416], [3.933, 7.29, 16.937], [5.379, 3.753, 19.816], [6.594, 3.765, 23.414], [2.64, 5.517, 23.046], [10.547, 0.382, 19.665], [1.387, 2.01, 21.458], [2.75, 0.925, 18.876], [6.958, 8.777, 15.846], [6.638, 5.512, 21.458], [5.282, 9.041, 14.88], [1.388, 5.51, 21.46], [8.496, 1.976, 18.322], [9.653, 0.669, 16.354], [3.786, 0.268, 23.464], [9.36, 2.009, 21.65], [5.575, 7.285, 19.847], [1.349, 7.261, 23.421], [1.345, 0.266, 23.415], [5.109, 1.979, 17.42], [6.262, 5.462, 19.328], [5.818, 4.042, 14.579], [10.476, 0.261, 21.94], [5.12, 7.459, 13.267], [6.237, 2.209, 13.242], [3.518, 4.374, 14.114], [0.261, 8.336, 12.869], [1.866, 9.019, 18.96], [8.776, 7.16, 13.469], [3.861, 2.283, 13.478], [10.482, 10.13, 14.326], [2.011, 10.255, 12.823], [1.46, 4.468, 14.651], [9.664, 0.9, 12.921], [4.333, 6.214, 15.276], [10.546, 5.467, 17.75], [7.563, 3.856, 16.783], [3.753, 0.344, 15.518], [8.571, 9.013, 14.724], [3.04, 1.396, 11.686], [2.831, 8.818, 16.642], [9.87, 3.088, 15.435]]}, "run_times": ["melt and quench of 2 cells with the learned potential PET-MAD, 64 runs (163 atoms): 2,127 to 6,183 s each on 4 vCPUs (AMD EPYC, Intel Xeon).", "r²SCAN relaxation in VASP, 128 runs (163 atoms): 764 to 6,133 s each on 16 vCPUs (AMD EPYC, Intel Xeon).", "HSE06 single point in VASP, 4 runs (163 atoms): 1,410 to 1,821 s each on 16 vCPUs (AMD EPYC, Intel Xeon)."]}